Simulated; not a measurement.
{"formula": "Ca2CrO4(IO3)2·H2O", "space_group": "P2_1/c", "property": "band gap", "method": {"name": "HSE06, without phonons or spin–orbit coupling, but for the values that name the coupling", "program": "dft", "known_error": "We have no test on chromates, and in our tests on 35 oxides of other early transition metals with wide gaps, HSE06 lay 1.0 eV above the measured edge of absorption on average."}, "notes": ["The chromate ion also absorbs light below this gap, by an excitation within the ion, so the gap is no edge of absorption.", "HSE06's band edges were sought on its k-mesh, at points where the ground state's bands lie at or near their edges, and where its own levels pointed to a narrower gap. So a place that symmetry doesn't fix is usually taken from those bands, and is only rough.", "The change that spin–orbit coupling makes to the gap is from HSE06 made self-consistent with it.", "Coordinates of k are in the reciprocal axes of the conventional cell."], "values": {"band_gap_eV": 4.26, "gap_type": "direct", "valence_top_at": "near k = (0.42, 0.28, 0)", "conduction_bottom_at": "near k = (0.42, 0.28, 0)", "least_direct_gap_eV": 4.26, "band_gap_with_spin_orbit_eV": 4.26, "least_direct_gap_with_spin_orbit_eV": 4.26}, "structure": {"cell": {"a": 10.089, "b": 7.262, "c": 13.987, "beta": 106.86}, "sites": [["Ca", "4e", 0.1018, 0.2414, 0.013], ["Ca", "4e", 0.3004, 0.0871, 0.2955], ["Cr", "4e", 0.4302, 0.2064, 0.5786], ["H", "4e", 0.4024, 0.0163, 0.863], ["H", "4e", 0.4244, 0.0638, 0.7605], ["I", "4e", 0.0521, 0.7043, 0.2727], ["I", "4e", 0.2581, 0.7398, 0.0755], ["O", "4e", 0.0477, 0.1935, 0.8431], ["O", "4e", 0.0937, 0.187, 0.1763], ["O", "4e", 0.1268, 0.5897, 0.8399], ["O", "4e", 0.1321, 0.5574, 0.0644], ["O", "4e", 0.1329, 0.5918, 0.5057], ["O", "4e", 0.274, 0.7001, 0.7039], ["O", "4e", 0.3209, 0.1572, 0.4694], ["O", "4e", 0.348, 0.1559, 0.1347], ["O", "4e", 0.3991, 0.1176, 0.8167], ["O", "4e", 0.4297, 0.699, 0.432], ["O", "4e", 0.4671, 0.0128, 0.6452]], "relaxed_in": "r²SCAN", "starting_structure": "a calculated one from the Materials Project"}, "ground_state": {"method": "r²SCAN", "program": "dft", "energy_above_hull_meV_per_atom": 3, "band_gap_eV": 3.15, "band_gap_with_spin_orbit_eV": 3.15, "magnetic_order": "none"}, "notes_on_the_results": {"notes": ["The conduction bands are as low at a point near k = (0.25, 0.3, −0.11), to within 0.01 eV."]}, "run_times": {"this_property": ["HSE06 single point with band energies, 2 runs (72 atoms, 9 k-points): 33 s (bands at 2 k-points) and 54 s (bands at 9 k-points) on 32 vCPUs (AMD EPYC).", "HSE06+SOC single point with band energies (72 atoms, 9 k-points, bands at 2 k-points): 14 min on 32 vCPUs (Intel Xeon).", "Together these used 8.3 vCPU-hours."]}}